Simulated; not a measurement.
{"formula": "La(SeO3)F", "space_group": "P-1", "property": "lattice thermal conductivity", "of": {"temperature_K": 600}, "method": {"name": "the phonons' Boltzmann equation with three-phonon, four-phonon and isotope scattering, and wave-like tunnelling between branches, on forces from r²SCAN", "program": "The DFT code, phono3py 4.13 and FourPhonon 1.3, with our own scripts for the force constants", "known_error": "In our tests near 300 K, some in PBEsol, crystals that were too anharmonic for this method or had imaginary modes came out at 0.3 to 4 times the measured value."}, "notes": ["The crystal is taken as perfectly ordered, and any mixing of its elements on one kind of site, as in a solid solution, would usually lower the conductivity, and greatly if their masses differ widely.", "Wavevectors q are in the reciprocal axes of the conventional cell.", "The remaining notes are on the crystal's structure and ground state.", "The gap in r²SCAN is typically 20 to 30% too narrow, by our tests."], "caution": "Some of these results are doubtful; see the notes after them.", "structure": {"cell": {"a": 4.672, "b": 6.799, "c": 7.368, "alpha": 92.66, "beta": 94.56, "gamma": 97.56}, "sites": [["La", "2i", 0.0498, 0.1484, 0.2588], ["Se", "2i", 0.1853, 0.3485, 0.777], ["O", "2i", 0.0375, 0.1845, 0.9262], ["O", "2i", 0.071, 0.5047, 0.2613], ["O", "2i", 0.1242, 0.1807, 0.5913], ["F", "2i", 0.4491, 0.8288, 0.7566]], "relaxed_in": "r²SCAN", "starting_structure": "a guess, made by putting other elements into another crystal's structure, and relaxing or resizing it with learned potentials"}, "values": {"conductivity_W_per_m_K": null}, "ground_state": {"method": "r²SCAN", "program": "dft", "energy_above_hull_meV_per_atom": 57, "magnetic_order": "none"}, "notes_on_the_results": {"notes": ["The conductivity isn't settled, since at 600 K the calculated widths of its phonons are on average 26.1% of their frequencies, counting none as over 100%, and we trust this perturbation theory only up to 8%. Without four-phonon scattering, whose calculated rates are unsure once they are so high, the mean width would be 10.3%. The fitted force constants give no imaginary phonon.", "The solution itself came to 0.81 W/(m K), as a mean over directions. That and the figures below may be far off, and count as no values. In our tests, crystals that were too anharmonic mostly came out at 0.4 to 0.9 times their measured conductivities, but CuI at 4 times. The force constants were fitted to the forces in 142 randomly displaced supercells, with Born charges found by perturbation theory with r²SCAN.", "By direction, the solution came to 0.72 W/(m K) along a, 0.91 along b and 0.84 along c, and its principal values are 0.60, 0.85 and 0.97. The lowest lies 30° from the normal to b and c.", "The heat capacity is 2.02 MJ/(m³ K). In displacements as large as classical thermal motion's, the cubic forces are 25% of the harmonic ones. The strongest bonds set that figure, which says little of a loosely held atom. Over all the modes, most of which carry little heat, the phonons' widths are on average 26.1% of their frequencies, and would be 10.3% without four-phonon scattering. Four-phonon collisions make 52% of the scattering of those that carry the heat.", "Half of the heat is carried by phonons below 49 cm⁻¹, and nine tenths below 498, in a spectrum that reaches 873 and whose widest gap runs from 509 to 646. Half is carried by free paths of over 1.0 nm, in modes that hold 2.5% of the heat capacity. Half is carried by phonons that are faster than 2.7 km/s, and half by those that live longer than 0.35 ps. These medians follow whichever modes still carry the heat, so more scattering can raise them.", "By frequency, in steps of 100 cm⁻¹ from zero, the shares of the heat are 61, 11, 3, 7, 8, 0, 3 and 6%, with 1% above 800. By branch, counted from the lowest at each wavevector, the first 6 carry 20, 23, 10, 4, 1 and 1%, and the other 30 together 41%.", "These are the 8 modes with the largest shares of the heat on this mesh of 693 wavevectors, each with its number of equivalent wavevectors, its frequency, speed and lifetime, and their joint share: branch 1 at q = (1/11, 0, 0), ×2, 2 cm⁻¹, 4.3 km/s, 5.4 ps, 3.2%; branch 2 at q = (1/11, 0, 0), ×2, 7 cm⁻¹, 1.3 km/s, 34 ps, 1.9%; branch 2 at q = (1/11, −1/9, 0), ×2, 26 cm⁻¹, 3.8 km/s, 2.8 ps, 1.1%; branch 3 at q = (0, 1/9, 0), ×2, 23 cm⁻¹, 3.8 km/s, 2.3 ps, 0.9%; branch 2 at q = (1/11, 1/9, 0), ×2, 24 cm⁻¹, 4.1 km/s, 2.1 ps, 0.8%; branch 1 at q = (1/11, 1/9, 0), ×2, 7 cm⁻¹, 3.5 km/s, 2.5 ps, 0.8%; branch 2 at q = (2/11, −1/9, 0), ×2, 29 cm⁻¹, 4.3 km/s, 2.0 ps, 0.8%; branch 2 at q = (0, 0, 1/7), ×2, 10 cm⁻¹, 1.6 km/s, 9.2 ps, 0.7%. The modes nearest Γ also stand for the longer waves that the mesh misses, so their shares, and those of the lowest frequencies, depend on the mesh. The four-phonon rates are sampled at random, so the lifetime and share of a mode that is scattered mostly that way can be far off.", "It would be 65% higher without four-phonon scattering, the same with one isotope of each element, and the same by relaxation times, which treat every collision as resisting the flow. Tunnelling between modes gives 61% of it, or 0.49 W/(m K), which is left out of the shares of the heat above. Our own correction for the longest sound waves, which phono3py's mesh samples poorly, gives 3% of the conductivity. In grains of 100 nm, whose walls scatter every phonon, it is 0.80 W/(m K), or 99% as much. That includes 0.50 W/(m K) of tunnelling, which was calculated again with the walls' scattering added to the modes' widths. Of the heat in those grains, tunnelling aside, half is carried below 51 cm⁻¹ and nine tenths below 647, and the lowest three branches carry 51%. With tunnelling, the conductivity within such a grain is 0.71 W/(m K) along a, 0.90 along b and 0.83 along c. Tunnelling isn't calculated again for the mean values without four-phonon scattering and with one isotope of each element, but is held at 0.49 W/(m K).", "By the fitted force constants, the lowest optical mode at Γ is 36 cm⁻¹, moving the atoms mostly along a, with 45% of its kinetic energy on La, 33% on Se and 17% on O; and the lowest mode of the waves that double the cell, at q = (0, 0, 1/2), is 16 cm⁻¹, moving the atoms mostly along a, with 49% of its kinetic energy on La, 29% on Se and 15% on O. Under 40 cm⁻¹ the fit can be off by tens of cm⁻¹, and can hide a weak instability. A mode can be low because its atoms are heavy, so these shares needn't show which atom is held most loosely.", "At 600 K its phonons are strongly damped. Heat then also shifts their frequencies, which is left out, and can change the value by a third or more.", "A separate calculation of its harmonic spectrum, by frozen waves, found no imaginary mode at its own wavevectors.", "The remaining notes are on the crystal's structure and ground state.", "Another structure of this formula, one from the Materials Project in space group P2_1/c, lies 53 meV per atom below the crystal."]}, "run_times": {"this_property": ["Drawing of randomly displaced supercells: 2 s on 4 vCPUs (AMD EPYC).", "r²SCAN single point, 86 runs: from 9 s (60 atoms, 4 k-points) to 35 s (60 atoms, 2×2×2 k-mesh) on 16 vCPUs (Intel Xeon), summing to 24 min.", "r²SCAN single point, 60 runs: from 21 s (36 atoms, 4 k-points) to 52 s (48 atoms, 4 k-points) on 4 vCPUs (Intel Xeon), summing to 34 min.", "r²SCAN DFPT permittivity and Born charges with their ground state (12 atoms, 40 k-points, further k-points of its own for the field's response): 17 s on 16 vCPUs (Intel Xeon).", "phono3py and FourPhonon, phonon Boltzmann transport with three-phonon scattering and randomly sampled four-phonon processes, after a fit of force constants to given forces (12 atoms, 693 three-phonon q-points): 8.9 min on 16 vCPUs (Intel Xeon).", "Together these used 11 vCPU-hours."]}}